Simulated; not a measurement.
{"formula": "Li2AgScF6", "space_group": "R3", "property": "Bader charges", "method": {"name": "r²SCAN, with Bader's analysis of the density", "program": "our DFT code", "known_error": "In our tests on over 100 crystals, our DFT code's and VASP's mean charges of an element differed by 0.01 e in the median, and by about 0.3 e at most, in perchlorates, where our DFT code's match a calculation with all the electrons."}, "notes": ["A Bader charge is not an oxidation state: in a salt it's usually smaller, and in an alloy it also counts how the atoms share the space.", "Our own script averages the atoms' charges, and gives any maximum of the density on a bond between two like atoms of a non-metal or metalloid to those atoms.", "The remaining notes are on the crystal's structure and ground state.", "r²SCAN puts Cu's and Ag's filled d levels too high, so such a compound's gap is typically 1 to 2 eV too narrow, and can close."], "values": {"mean_charges_e": {"Li": 0.92, "Ag": 0.79, "Sc": 2.23, "F": -0.81}, "mean_basin_volumes_Å3": {"Li": 3.1, "Ag": 18.5, "Sc": 8.4, "F": 14.2}}, "structure": {"cell": {"a": 5.338, "c": 14.333}, "sites": [["Li", "3a", 0, 0, 0], ["Li", "3a", 0, 0, 0.493], ["Ag", "3a", 0, 0, 0.2241], ["Sc", "3a", 0, 0, 0.7011], ["F", "9b", 0.0093, 0.3407, 0.0954], ["F", "9b", 0.0193, 0.5906, 0.2723]], "relaxed_in": "r²SCAN", "starting_structure": "a calculated one from the Alexandria database"}, "ground_state": {"method": "r²SCAN", "program": "our DFT code", "energy_above_hull_meV_per_atom": 38, "magnetic_order": "none"}, "run_times": {"this_property": ["Our DFT code, r²SCAN single point with Bader charges (10 atoms, 7×7×7 k-mesh): 25 s on 4 vCPUs (Intel Xeon)."]}}